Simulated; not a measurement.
{"reaction": "Co(Me-amd)2 + H2O → Co(OH)(Me-amd) + HMe-amd", "what": "Exchange of Me-amd in bis(N,N'-dimethylacetamidinato)cobalt with H2O, in the gas", "ligands": {"Me-amd": "N,N'-dimethylacetamidinato", "OH": "hydroxo"}, "about": "Each species is calculated as one uncharged molecule in vacuum, in its lowest form found, whatever its form in a real solid, liquid or vapour. Molecules are chosen to fill series, and some have never been made.", "series": ["Exchange of Me-amd in M(Me-amd)2 with H2O, in the gas", "Exchange of X in CoX2 with H2O, in the gas"], "method": {"program": "The DFT code, in Gaussian basis sets, with all electrons and scalar relativity (X2C).", "structures": "Shapes, conformers and spins were searched with the learned potential OrbMol-v2. The lowest few of each spin were then relaxed in PBE0-D3(BJ), which also gave the harmonic vibrations. That used x2c-TZVPPall on C and H, and the energies' basis on other atoms.", "energies": "Single points on those structures, each with a search for lower electronic states, in x2c-TZVPPall (quadruple zeta from K on) with added diffuse functions, and with no counterpoise correction. Open shells are unrestricted, and so is a singlet where that lowers it. Each species has the spin that is lowest in ωB97M-V, which is the main method. ωB97M(2) is a double hybrid. Its second-order term can fail badly for a partly filled d shell, above all in the first row.", "thermal_terms": "An ideal gas at 1 bar, of rigid rotors with PBE0-D3(BJ)'s unscaled harmonic vibrations. The entropy of modes under about 100 cm⁻¹ is damped by Grimme's formula. Only one conformer counts, so entropies and free energies of floppy molecules are rough. All the methods share these terms, and the spin–orbit shift.", "charges_and_bond_orders": "Intrinsic charges and spin populations come from the DFT code's own form of intrinsic atomic orbitals, and bond orders are Wiberg–Mayer indices in similar orbitals.", "spin_orbit_coupling": "Only degenerate radicals' first-order lowering is counted, from their PBE0 orbitals, or for a free atom from the DFT code's built-in PBE atom."}, "check_against_measurements": "This reaction counts as unchecked, as the check had too few cases like it. On 30 measured exchange enthalpies (nearly all the mean, per ligand, of replacing all of a centre's halides, methyls or hydrides with HF or water), ωB97M-V is off by a mean of 5 kJ/mol (11%), and passes the marks that were set beforehand.", "check_of_the_search": "Of 139 random reactions that were searched again, with 2.5 times the effort and other random starts, 0 of 263 species and 2 of 32 saddles came out over 4 kJ/mol lower. The largest fall in a barrier was 41 kJ/mol (13%). The reaction enthalpies moved by a mean of 0.1 kJ/mol (0.04%). That leaves out 1 whose repeat hadn't ended.", "doubts": ["Some of these results are doubtful; see the notes after them."], "products_less_reactants": {"enthalpy_at_298_K_kJ_per_mol": {"ωB97M-V": 55.3, "PBE0-D3(BJ)": 57.0, "r²SCAN-D4": 52.1, "ωB97M(2)": 59.2}, "agreement": "The 4 values agree on its sign. They span 7 kJ/mol, or 13% of ωB97M-V's.", "no_value": {"CCSD(T)": "A run failed, or lacked memory."}, "its_parts_kJ_per_mol": {"ωB97M-V electronic energy": 53.0, "spin–orbit shift": 0.0, "PBE0-D3(BJ) zero-point energy": 6.8, "heating to 298 K": -4.5}, "PBE0-D3(BJ)_entropy_at_298_K_J_per_mol_K": 47, "ωB97M-V_Gibbs_energy_at_1_bar_kJ_per_mol": {"298 K": 41, "500 K": 30, "700 K": 18}, "D3(BJ)_dispersion's_part_of_PBE0's_value_kJ_per_mol": 8.1}, "barrier": {"path": "One step, in the reactant's spin, in which one molecule of the co-reactant binds to the centre, and passes a hydrogen to the leaving ligand's donor atom. No other mechanism was searched, and one may be faster. Any complex of the two reactants isn't calculated here. Where a Lewis acid meets a base such as NH3 or H2O, the barrier from their complex can be higher by 100 kJ/mol or more.", "no_result": "In 32 tries the learned potential OrbMol-v2 found no saddle point that joins these reactants and products. That doesn't show that there is none."}, "species": [{"species": "Co(Me-amd)2", "name": "bis(N,N'-dimethylacetamidinato)cobalt", "formula": "C8H18CoN4", "spin": "quartet", "⟨S²⟩_in_ωB97M-V": 3.759, "spins_tried": ["doublet", "quartet"], "electronic_energies_of_other_low_spins_over_this_one_kJ_per_mol": {"doublet": {"ωB97M-V": 27.8, "PBE0-D3(BJ)": 25.1, "r²SCAN-D4": -1.1, "ωB97M(2)": -19.8}}, "starts_relaxed": {"by the learned potential": 66, "by DFT, until clearly higher": 2}, "in_PBE0-D3(BJ)": {"bonds_to_the_centre": [{"ligand": "Me-amd", "count": 2, "binds": "by 2 of its 2 possible donor atoms", "distances_Å": {"Co–N": [2.016, 2.02]}, "sum_of_those_bonds'_orders": 0.68, "ligand's_intrinsic_charge_e": -0.6}], "angles_degrees": {"N–Co–N": [66, 135]}, "centre's_charge_e": {"intrinsic": 1.2, "Bader": 1.23}, "centre's_intrinsic_spin_population": 2.67, "dipole_moment_D": 0.02, "highest_filled_level_eV": -5.33, "orbital_gap_eV": 5.08, "zero_point_energy_kJ_per_mol": 685.8, "entropy_at_298_K_J_per_mol_K": 580, "strongest_harmonic_infrared_bands_[cm⁻¹,km/mol]": [[1264, 220], [1433, 277], [1563, 159], [1595, 898], [2981, 472]], "atoms_Å": "Co 0.000 0.000 0.000; C -2.025 -2.616 -0.025; N -1.488 -1.327 0.297; C -2.091 -0.501 1.137; C -3.378 -0.836 1.820; N -1.423 0.629 1.288; C -1.860 1.694 2.143; H -2.110 -3.274 0.851; H -3.018 -2.562 -0.490; H -1.363 -3.111 -0.735; H -3.708 -0.041 2.485; H -4.158 -1.019 1.078; H -3.267 -1.756 2.398; H -1.930 1.396 3.197; H -2.833 2.108 1.849; H -1.137 2.509 2.089; C 3.166 -0.510 0.799; N 2.017 -0.090 0.051; C 2.096 0.504 -1.128; C 3.368 0.823 -1.845; N 0.901 0.792 -1.620; C 0.733 1.438 -2.887; H 3.826 0.323 1.073; H 3.773 -1.256 0.270; H 2.832 -0.971 1.728; H 3.419 1.893 -2.058; H 4.245 0.536 -1.270; H 3.393 0.306 -2.807; H -0.331 1.565 -3.086; H 1.152 0.859 -3.721; H 1.190 2.437 -2.922"}}, {"species": "H2O", "name": "water", "formula": "H2O", "smiles": "O", "spin": "singlet"}, {"species": "Co(OH)(Me-amd)", "name": "(N,N'-dimethylacetamidinato)(hydroxo)cobalt", "formula": "C4H10CoN2O", "spin": "quartet", "⟨S²⟩_in_ωB97M-V": 3.761, "spins_tried": ["doublet", "quartet"], "electronic_energies_of_other_low_spins_over_this_one_kJ_per_mol": {"broken-symmetry doublet (a mixture of spins, with ⟨S²⟩ = 1.15 in ωB97M-V)": {"ωB97M-V": 68.5, "PBE0-D3(BJ)": 66.3, "r²SCAN-D4": 42.9, "ωB97M(2)": 45.9}}, "starts_relaxed": {"by the learned potential": 66, "by DFT, until clearly higher": 3}, "in_PBE0-D3(BJ)": {"bonds_to_the_centre": [{"ligand": "OH", "count": 1, "distances_Å": {"Co–O": 1.785}, "bond_order": 0.63, "relaxed_force_constant_N_per_m": 311, "ligand's_intrinsic_charge_e": -0.65}, {"ligand": "Me-amd", "count": 1, "binds": "by 2 of its 2 possible donor atoms", "distances_Å": {"Co–N": [1.992, 1.996]}, "sum_of_those_bonds'_orders": 0.75, "ligand's_intrinsic_charge_e": -0.55}], "angles_degrees": {"N–Co–N": [67], "N–Co–O": [145, 146]}, "centre's_charge_e": {"intrinsic": 1.21, "Bader": 1.23}, "centre's_intrinsic_spin_population": 2.67, "dipole_moment_D": 4.03, "highest_filled_level_eV": -6.0, "orbital_gap_eV": 4.71, "zero_point_energy_kJ_per_mol": 376.6, "entropy_at_298_K_J_per_mol_K": 455, "strongest_harmonic_infrared_bands_[cm⁻¹,km/mol]": [[551, 140], [1434, 146], [1561, 106], [1584, 400], [2994, 195]], "atoms_Å": "Co 0.000 0.000 0.000; O 0.923 1.103 1.057; H 1.368 0.863 1.866; C -3.076 -1.126 0.206; N -1.705 -1.017 -0.204; C -1.175 -1.737 -1.181; C -1.904 -2.760 -1.988; N 0.098 -1.429 -1.384; C 0.883 -2.045 -2.415; H -3.782 -0.872 -0.594; H -3.329 -2.128 0.571; H -3.254 -0.431 1.026; H -2.938 -2.869 -1.673; H -1.883 -2.484 -3.045; H -1.404 -3.727 -1.901; H 0.967 -3.131 -2.286; H 0.483 -1.862 -3.420; H 1.892 -1.636 -2.387"}}, {"species": "HMe-amd", "name": "N,N'-dimethylacetamidine", "formula": "C4H10N2", "smiles": "CN=C(C)NC", "spin": "singlet"}], "notes_on_the_results": {"doubts": ["The methods disagree on the spin of Co(Me-amd)2: the doublet is lower in r²SCAN-D4 and ωB97M(2). Every value is for the quartet."]}, "run_times": ["search over shapes, conformers and spins, with the learned potential OrbMol-v2, 4 runs (3 to 31 atoms): 13 to 495 s each on 4 vCPUs (AMD EPYC).", "PBE0-D3(BJ) relaxations and vibrations, in the DFT code (31 atoms): 2,535 s on 16 vCPUs (AMD EPYC).", "single points in four functionals, with PBE0's charges and bond orders, in the DFT code, 2 runs (31 atoms): 541 to 953 s each on 16 vCPUs (AMD EPYC).", "PBE0-D3(BJ) relaxations and vibrations, in the DFT code, 2 runs (3 to 16 atoms): 7 to 44 s each on 4 vCPUs (AMD EPYC).", "single points in four functionals, with PBE0's charges and bond orders, in the DFT code, 2 runs (3 to 16 atoms): 13 to 51 s each on 4 vCPUs (AMD EPYC).", "PBE0-D3(BJ) relaxations and vibrations, in the DFT code (18 atoms): 1,150 s on 8 vCPUs (AMD EPYC).", "single points in four functionals, with PBE0's charges and bond orders, in the DFT code, 2 runs (18 atoms): 421 to 510 s each on 8 vCPUs (AMD EPYC).", "CCSD(T), not tried on CPUs once it had given no value on a GPU: 3 s on 4 vCPUs (AMD EPYC).", "CCSD(T) in a triple-zeta basis, and MP2 in a quadruple-zeta one, in the DFT code (3 atoms): 3 s on 4 vCPUs (AMD EPYC).", "CCSD(T) in a triple-zeta basis, and MP2 in a quadruple-zeta one, in the DFT code (18 atoms): 156 s on one H200.", "CCSD(T) in a triple-zeta basis, and MP2 in a quadruple-zeta one, in the DFT code (16 atoms): 42 s on 16 vCPUs (AMD EPYC).", "search for the saddle point, with the learned potential OrbMol-v2 (34 atoms): 1,608 s on 4 vCPUs (AMD EPYC)."]}